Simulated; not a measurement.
{"formula": "Tl2Ba2CaCu2O8", "space_group": "I4/mmm", "property": "sound speeds, the Debye temperature, and rough estimates of the thermal conductivity", "method": {"name": "Christoffel's equation for sound, starting from the crystal as relaxed in vdW-DF-cx", "program": "VASP 6.6.1", "run_in": "vdW-DF-cx", "by_quantity": ["Debye temperature, longitudinal speed of sound, transverse speed of sound: vdW-DF-cx, from the elastic constants"], "in_general": "The elastic constants, from strained cells in the ground state's own method, give the speeds and the Debye temperature. Cahill's model gives the conductivity of a glass, and Slack's formula a rough one for the crystal, with no scattering calculated and the anharmonicity guessed from Poisson's ratio. In our test on 51 measured crystals, with r²SCAN's elastic constants, Slack's was typically off by a factor of 2.6, either way. The ground state's own program gives the stresses. Our own scripts fit the elastic constants to them, and apply the published formulas."}, "values": {"longitudinal_sound_speed_of_a_polycrystal_in_km/s": 4.64, "shear_sound_speed_of_a_polycrystal_in_km/s": 2.57, "Debye_mean_of_the_sound_speeds_in_km/s": 2.85, "highest_sound_speed_in_any_direction_in_km/s": 5.01, "lowest_sound_speed_in_any_direction_in_km/s": 2.36, "acoustic_impedance_of_a_polycrystal_in_MRayl": 34.5, "Debye_temperature_from_the_elastic_constants_in_K": 348, "least_lattice_thermal_conductivity_at_300_K_by_Cahill's_model_in_W/(m_K)": 0.83, "lattice_thermal_conductivity_at_300_K_by_Slack's_formula_in_W/(m_K)": null}, "structure": {"cell": {"a": 3.832, "c": 29.729}, "sites": [["Tl", "4e", 0, 0, 0.2883], ["Ba", "4e", 0, 0, 0.1171], ["Ca", "2a", 0, 0, 0], ["Cu", "4e", 0, 0, 0.4498], ["O", "4e", 0, 0, 0.2185], ["O", "4e", 0, 0, 0.3563], ["O", "8g", 0, 0.5, 0.052]], "relaxed_in": "vdW-DF-cx", "starting_structure": "a calculated one from the Materials Project"}, "notes_on_the_results": {"notes": ["Sound, from the elastic constants by VASP's vdW-DF-cx: in a polycrystal 4.64 km/s lengthwise and 2.57 in shear, from a bulk modulus of 94.7 GPa, a shear modulus of 49.1 GPa and a density of 7.44 g/cm³. Its acoustic impedance is 34.5 MRayl.", "The three waves' speeds in km/s are 4.88, 2.90 and 2.36 along a; 4.35, 2.36 and 2.36 along c. Over all directions they range from 2.36 to 5.01.", "Debye temperature: 348 K, from a mean speed of 2.85 km/s, which is over the single crystal's directions and weights the slowest waves most.", "Cahill's model gives 0.83 W/(m K) at 300 K for the conductivity that its lattice would have as a glass, which is roughly the least that it could have.", "In vdW-DF-cx it is a metal, whose electrons carry and scatter heat, so Slack's estimate is left out."]}, "run_times": {"this_calculation": ["The learned potential PET-OMat, finite-difference Hessian to precondition DFT's relaxation, 4 runs (15 atoms): 13 to 14 s each on 4 vCPUs (AMD EPYC), summing to 54 s.", "VASP, vdW-DF-cx relaxation in a fixed cell for the elastic constants, 4 runs (15 atoms, 15×15×15 k-mesh): from 76 min (4 steps) to 3.9 h (5 steps) on 32 vCPUs, summing to 10 h.", "Together these used 327 vCPU-hours."]}}